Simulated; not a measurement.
{"title": "Selective deposition: binding and first reactions of Mo(PhEt)₂ [bis(ethylbenzene)molybdenum] on bare amorphous HfO₂", "notation": "A star marks what is bound to the surface. PhEt is ethylbenzene.", "series": [{"series": "Selective deposition: Mo(PhEt)₂ [bis(ethylbenzene)molybdenum] on each surface", "what_changes": "the surface"}, {"series": "Selective deposition: each precursor on bare amorphous HfO₂", "what_changes": "the precursor"}], "method": {"slab": "The slab was cut from a glass that the learned potential PET-MAD-S 1.6 quenched from the melt, and that r²SCAN+rVV10 relaxed to zero stress. Its lower part is held, and carries three split water molecules. That potential placed the water, and annealed the slab, and r²SCAN+rVV10 then chose among several forms. For this record DFT relaxed all but the 49 held atoms of the slab's 93 (Hf₂₈H₆O₅₉), in a periodic cell of 11.05 by 10.82 Å at 92° (1.19 nm²) that is 35 Å high.", "dft": "Plane-wave PAW DFT, with a cutoff of 540 eV (around which the plane waves fade out), the Γ point alone, Gaussian smearing of 0.01 eV and a dipole correction. Each gas is one molecule in a box, at the same cutoff. Structures were converged on r²SCAN+rVV10's own forces, to 0.03 eV/Å unless a doubt says otherwise, by our optimiser, in which a learned potential only chooses the next point. Each energy is then a single point with a search for lower electronic states, magnetic ones included. The values in HSE06-D3(BJ), optB88-vdW, rev-vdW-DF2 and ωB97M-V are such single points on r²SCAN+rVV10's structures, and not those methods' own minima or saddles.", "search_for_poses": "Poses of the whole molecule were proposed by the learned potential PET-MAD-S 1.6.0 and another learned potential, from 240 starts and by brief heating. DFT relaxed 7 of the lowest. The bound state is the lowest that stayed whole, of those and of the reactions' own starts, and a lower one may exist.", "search_for_reactions": "The sorts of reaction were chosen by rule, from the molecule's groups and the face's sites. Each was searched with the potential PET-MAD (PET-MAD-S 1.6, learned from r²SCAN without spin), with D3(BJ) added, from many docked starts at a few sites of each kind and from the lowest poses, by climbing from half-made bonds and by driving them. A second search with a learned potential proposed further paths. DFT followed the likeliest paths of the likeliest sorts, going by their tops and by how firmly their products are held. A product is its own path's, where one was joined, and a lower one may lie at another site. A saddle has a negative curvature in DFT, and was followed down on both sides unless its outcome says otherwise. No barrier was searched for between the gas, the bound state and a path's own start. A lower path, or another reaction altogether, may exist.", "warnings": "The optimiser's points go through the program's interface for dynamics, which can warn of a trajectory's energy whenever the search jumps to an unrelated structure. A real change of electronic state at a given structure shows against its single point, and is then listed as a doubt.", "states": "All of these are r²SCAN+rVV10's, unless a key names another method. An atom's number is its place in the cell, and a bonded neighbour is any atom within about 1.3 times the sum of the covalent radii, which at a saddle can be a mere contact. An imaginary wavenumber is from DFT's curvature along a direction that the optimiser's model gave, so its size is a lower limit. A slab's gap and edges are those of the whole thin slab at its k-points, surface states and underside included, so they aren't the material's own. Where a molecule has no bound empty level, its LUMO is a state of its box. The dipole is the whole cell's, and is positive where its positive end is on top. Lists of vibrations hold the other atoms still, and so can give a smaller imaginary one. Positions are those of the molecule and the atoms that hold it, with the vacuum along +z."}, "known_errors": ["This method's transition states missed our check against measurements: r²SCAN+rVV10 put 18 of 19, mostly of small molecules on silicon and metals, lower against the gas than experiments do, and was off by 0.38 eV on average (76% of their mean size, or 3.7 decades in a rate at 250 °C), and rev-vdW-DF2 by 0.30 eV (59%). A second check judged r²SCAN+rVV10's mean errors by pass marks that we fixed beforehand. Its measurements are mostly of small molecules, and its desorptions mostly of weakly bound ones, near 200 K. The 55 free-energy barriers to desorption from metals were 22% off, mostly too high, which passes, but is no better than guessing one value for all (rev-vdW-DF2 was 30% off, mostly too low, and misses). Without Au and Ag r²SCAN+rVV10's error is 32%, which would miss. The 31 on bare oxides and graphite were 18% off, which passes (rev-vdW-DF2 was 29% off, and misses). The 20 prefactors of desorption were 1.5 decades off, mostly too high, which only just passes, but is no better than guessing one value for all. The 16 free-energy barriers to a first reaction on metals were 26% off, mostly too low, which misses (rev-vdW-DF2 was 26% off, mostly too low, and misses). The 14 free-energy barriers to a layer's decomposition on metals were 51% off, mostly too high, which misses, and is no better than guessing one value for all (rev-vdW-DF2 was 50% off, and misses). The worst was four times too high, in a perfect layer that left its fragments no free site, and 3 more layers gave no value. The 10 chances that a precursor reacts at a collision were 4.2 decades off, too high in 8, which misses, and is no better than guessing one value for all (rev-vdW-DF2 was 4.0 decades off, too high in 8, and misses). About half of those references are our estimates from the dose that saturates a face, whereas the calculation is for its best site. The 12 chances that H₂ or CH₄ reacts at a collision with a metal were 1.6 decades off, too high in 12, which passes (rev-vdW-DF2 was 1.0 decades off, too high in 10, and passes). The 43 full layers' densities were 27% off, which misses. On metals the outcome was right for 42 of 43 molecules that react on heating, and 18 of 27 that leave whole, which misses. Another 5 of its slowest cases hadn't ended. No rate was checked for a precursor of Mo, Ru or Hf, on a native oxide, or for any precursor on a layer.", "In r²SCAN+rVV10, 39 bound states moved by 0.02 eV on average (1% of the binding), and by 0.2 eV at most. The tops of 34 fastest reactions moved by 0.11 eV (11% of the barrier): four were lower by 0.1 to 0.5 eV, and three were higher, the worst by 0.8 and 1.2 eV. Once a slower reaction's top fell by 0.5 eV, which made it the fastest. Both searches share their potentials and their rules for sites, so they can miss the same path.", "Outside the rates, energies are electronic ones, extrapolated to no smearing, with no zero-point, thermal or entropy terms and no spin–orbit coupling. They hold for this slab and coverage, and the slab's size wasn't varied for this case.", "The face is one ideal slab, without steps, defects or impurities other than any that its description names, and it carries one such molecule in each cell.", "These are calculated steps on ideal slabs, and no forecast of whether or where a film grows, even where the methods agree. A rule that we built on such steps called 22 of 50 published cases of selective deposition rightly (44%), where always saying “no selectivity” gets 25."], "doubts": ["This is one patch of 1.2 nm² of one glass, whose sites differ from each other and from other patches'.", "Some of these results are doubtful; see the notes after them."], "binding": {"value": {"quantity": "adsorption energy, which is negative where it binds. With its sign turned it's the barrier to desorption, if none lies in the way of adsorption", "eV": {"r²SCAN+rVV10": -1.61, "HSE06-D3(BJ)": -1.88, "optB88-vdW": -1.62, "rev-vdW-DF2": -1.29, "ωB97M-V": -1.72}, "agreement": "The slab's 5 methods with dispersion agree on the sign, and span 0.59 eV, or 37% of r²SCAN+rVV10's value."}, "relaxed_poses_above_the_lowest_in_r²SCAN+rVV10_eV": "0.00, 0.00, 0.27, 0.40, 0.83, 0.93, 1.12. These are the relaxations' own energies, before any search for a lower magnetic state.", "held_by": "1 bond between its C and the face's Hf", "shortest_distances_Å": {"its C to the face's Hf": 2.62}, "states": {"the surface alone": {"bonded_neighbours_Å": {"Hf79": "O51 1.97, O65 2.06, O75 2.07, O78 2.09, O53 2.17, O81 2.52", "Hf84": "O68 2.01, O83 2.01, O54 2.02, O81 2.06, O78 2.22"}, "bader_charges_e": {"Hf79": 2.65, "Hf84": 2.67}, "gap_eV": {"r²SCAN+rVV10": 4.29, "HSE06-D3(BJ)": 5.35}, "band_edges_from_the_vacuum_eV": {"r²SCAN+rVV10": {"highest_filled": -7.09, "lowest_empty": -2.8}, "HSE06-D3(BJ)": {"highest_filled": -7.79, "lowest_empty": -2.43}}, "dipole_e_Å": -0.37}, "the free molecule": {"bonded_neighbours_Å": {"Mo94": "12 C at 2.27 to 2.28", "C117": "H127 1.08, C116 1.42, C118 1.42, Mo94 2.28", "H122": "C113 1.09"}, "bader_charges_e": {"Mo94": 1.01, "C117": -0.11, "H122": -0.01}, "homo_lumo_gap_eV": {"r²SCAN+rVV10": 1.87, "HSE06-D3(BJ)": 2.75}}, "the bound molecule": {"bonded_neighbours_Å": {"Hf79": "O51 1.97, O75 2.05, O78 2.09, O65 2.12, O53 2.14, C117 2.62", "Hf84": "O68 2.01, O81 2.02, O83 2.05, O54 2.08, O78 2.14", "Mo94": "12 C at 2.22 to 2.31", "C117": "H127 1.09, C116 1.43, C118 1.44, Mo94 2.24, Hf79 2.62", "H122": "C113 1.10"}, "bader_charges_e": {"Hf79": 2.64, "Hf84": 2.67, "Mo94": 1.04, "C117": -0.32, "H122": -0.04, "sum over the atoms from the gas": 0.09}, "gap_eV": {"r²SCAN+rVV10": 1.47, "HSE06-D3(BJ)": 2.35}, "dipole_e_Å": 0.35}}, "vibrations": {"method": "r²SCAN+rVV10, harmonic, with imaginary wavenumbers written as negative", "moving_atoms": "C16H20Mo", "zero_point_energy_less_the_reactants_eV": 0.04, "wavenumbers_per_cm": [3174, 3166, 3162, 3157, 3156, 3145, 3142, 3137, 3132, 3112, 3095, 3090, 3076, 3073, 3060, 3056, 3021, 3020, 3013, 2931, 1533, 1531, 1524, 1499, 1491, 1487, 1482, 1478, 1476, 1469, 1460, 1440, 1429, 1410, 1402, 1390, 1385, 1364, 1350, 1331, 1322, 1316, 1270, 1264, 1213, 1205, 1157, 1153, 1145, 1138, 1091, 1088, 1068, 1058, 1025, 1024, 1018, 1002, 995, 983, 970, 957, 942, 931, 925, 908, 900, 877, 863, 846, 827, 820, 805, 787, 769, 762, 679, 654, 638, 613, 585, 574, 508, 478, 459, 445, 438, 408, 386, 373, 367, 338, 332, 311, 272, 262, 240, 234, 181, 166, 129, 111, 105, 86, 77, 68, 51, 50, 35, 28, 18]}, "positions_Å": "O51 3.74 3.01 14.67; O53 -0.09 3.11 14.18; O54 0.50 6.84 13.90; O65 2.01 4.12 13.20; O68 3.07 8.16 14.25; O75 1.54 1.20 15.01; O78 0.95 5.01 15.73; Hf79 1.83 3.22 15.12; O81 3.52 5.51 15.66; O83 1.02 8.53 15.90; Hf84 2.01 6.83 15.33; Mo94 0.27 2.57 19.53; C95 2.79 -1.15 21.08; C96 2.47 -0.02 20.10; C97 1.28 0.78 20.54; C98 -0.04 0.40 20.16; C99 -1.16 1.13 20.60; C100 -1.00 2.26 21.44; C101 0.31 2.65 21.83; C102 1.43 1.90 21.39; H103 3.67 -1.71 20.76; H104 2.99 -0.75 22.08; H105 1.95 -1.84 21.16; H106 2.30 -0.42 19.10; H107 3.34 0.65 20.02; H108 -0.17 -0.44 19.49; H109 -2.16 0.85 20.28; H110 -1.86 2.83 21.77; H111 0.45 3.52 22.46; H112 2.43 2.22 21.68; C113 1.83 6.92 18.46; C114 1.44 5.86 19.49; C115 0.93 4.63 18.81; C116 1.85 3.65 18.36; C117 1.40 2.52 17.60; C118 -0.01 2.36 17.34; C119 -0.92 3.36 17.77; C120 -0.45 4.47 18.51; H121 2.21 7.84 18.91; H122 2.62 6.52 17.82; H123 0.95 7.20 17.87; H124 0.68 6.26 20.16; H125 2.31 5.61 20.11; H126 2.91 3.74 18.56; H127 2.08 1.69 17.40; H128 -0.35 1.46 16.85; H129 -1.99 3.24 17.58; H130 -1.16 5.21 18.87"}, "reactions": [{"sort": "loss of its PhEt to the gas", "equation": "Mo(PhEt)₂ → Mo(PhEt)* + PhEt", "outcome": "DFT joined no sound path from the reactants to the product. A proposed top converged to a saddle, which wasn't followed down.", "doubts": ["Some of these results are doubtful; see the notes after them."], "values": [{"quantity": "barrier, from the bound molecule to the highest saddle", "eV": {"r²SCAN+rVV10": 1.72, "HSE06-D3(BJ)": 1.96, "optB88-vdW": 1.68, "rev-vdW-DF2": 1.67, "ωB97M-V": 1.99}, "agreement": "The slab's 5 methods with dispersion span 0.32 eV, or 19% of r²SCAN+rVV10's value."}, {"quantity": "energy of the highest saddle, from the reactants apart", "eV": {"r²SCAN+rVV10": 0.11, "HSE06-D3(BJ)": 0.07, "optB88-vdW": 0.06, "rev-vdW-DF2": 0.37, "ωB97M-V": 0.27}, "agreement": "The slab's 5 methods with dispersion agree on the sign, and span 0.31 eV, or 282% of r²SCAN+rVV10's value."}, {"quantity": "reaction energy with the by-product in the gas, from the reactants apart", "eV": {"r²SCAN+rVV10": -0.82, "HSE06-D3(BJ)": -1.02, "optB88-vdW": -0.84, "rev-vdW-DF2": -0.59, "ωB97M-V": -0.77}, "agreement": "The slab's 5 methods with dispersion agree on the sign, and span 0.43 eV, or 52% of r²SCAN+rVV10's value."}], "notes": ["HSE06-D3(BJ)'s values are less sure, since the program warned of the surface after the step (unconfirmed state).", "ωB97M-V's values are less sure, since the program warned of the surface after the step (unconfirmed state)."], "states": [{"state": "the saddle", "lengths_Å": {"Mo94–O72": 2.66, "Mo94–C97": 2.39, "Mo94–C98": 2.48, "Mo94–C99": 2.74, "Mo94–C100": 2.47, "Mo94–C101": 2.33, "Mo94–C102": 2.23}, "imaginary_wavenumber_per_cm": 66, "bonded_neighbours_Å": {"O72": "Hf55 2.02, Hf74 2.05", "Mo94": "11 C at 2.20 to 2.48", "C97": "C98 1.39, C102 1.43, C96 1.50, Mo94 2.39", "C98": "H108 1.08, C97 1.39, C99 1.46, Mo94 2.48", "C99": "H109 1.12, C100 1.45, C98 1.46, Hf79 2.36", "C100": "H110 1.08, C101 1.39, C99 1.45, Mo94 2.47", "C101": "H111 1.08, C100 1.39, C102 1.43, Mo94 2.33", "C102": "H112 1.08, C97 1.43, C101 1.43, Mo94 2.23"}, "bader_charges_e": {"O72": -1.32, "Mo94": 1.21, "C97": -0.08, "C98": -0.14, "C99": -0.31, "C100": -0.1, "C101": -0.11, "C102": -0.15}, "gap_eV": {"r²SCAN+rVV10": 1.25, "HSE06-D3(BJ)": 2.0}, "dipole_e_Å": 0.48}, {"state": "the surface after the step", "is": "a minimum", "lengths_Å": {"Mo94–O82": 2.16}, "bonded_neighbours_Å": {"O82": "Hf74 2.08, Hf64 2.09, Mo94 2.16", "Mo94": "O83 2.15, O82 2.16, C98 2.21, C101 2.23, C100 2.24, C99 2.24, C97 2.24, C102 2.24"}, "bader_charges_e": {"O82": -1.33, "Mo94": 1.05}, "gap_eV": {"r²SCAN+rVV10": 1.28, "HSE06-D3(BJ)": 2.09}, "band_edges_from_the_vacuum_eV": {"r²SCAN+rVV10": {"highest_filled": -3.68, "lowest_empty": -2.4}, "HSE06-D3(BJ)": {"highest_filled": -4.14, "lowest_empty": -2.05}}, "dipole_e_Å": -0.16, "other_bonds_since_the_reactants": "O83–Mo94 and Hf84–C102 formed"}], "vibrations_at_its_top": {"method": "r²SCAN+rVV10, harmonic, with imaginary wavenumbers written as negative", "moving_atoms": "C16H20MoO2", "zero_point_energy_less_the_reactants_eV": 0.02, "wavenumbers_per_cm": [3184, 3182, 3169, 3169, 3159, 3147, 3147, 3127, 3123, 3101, 3095, 3094, 3092, 3067, 3060, 3021, 3018, 3014, 3012, 2749, 1573, 1523, 1507, 1501, 1498, 1496, 1489, 1488, 1483, 1475, 1471, 1464, 1440, 1420, 1408, 1393, 1392, 1341, 1335, 1330, 1328, 1303, 1273, 1262, 1235, 1217, 1194, 1164, 1160, 1145, 1111, 1090, 1090, 1072, 1068, 1022, 1015, 1012, 999, 993, 980, 970, 957, 950, 942, 911, 891, 887, 877, 861, 832, 812, 805, 798, 771, 758, 675, 662, 623, 600, 583, 566, 557, 538, 502, 496, 480, 474, 452, 434, 411, 397, 388, 365, 342, 328, 321, 274, 263, 256, 232, 221, 215, 189, 179, 167, 127, 105, 101, 92, 77, 69, 54, 33, 28, 21, -62]}, "positions_Å": {"the saddle": "Hf55 5.08 4.26 15.84; O72 4.74 2.88 17.28; Hf74 4.99 1.09 16.33; Hf79 1.78 3.18 15.15; Mo94 3.58 2.38 19.61; C95 -0.55 -0.10 19.63; C96 0.92 0.12 19.97; C97 1.37 1.47 19.48; C98 1.72 1.63 18.14; C99 1.91 2.91 17.49; C100 2.09 3.99 18.46; C101 1.79 3.86 19.81; C102 1.49 2.58 20.37; H103 -0.89 -1.07 20.00; H104 -1.19 0.67 20.07; H105 -0.70 -0.08 18.55; H106 1.52 -0.65 19.49; H107 1.08 0.05 21.05; H108 1.78 0.73 17.54; H109 2.89 2.84 16.96; H110 2.47 4.94 18.10; H111 1.87 4.72 20.46; H112 1.19 2.49 21.40; C113 5.24 -1.61 21.54; C114 4.15 -0.84 20.80; C115 4.48 0.62 20.71; C116 5.44 1.08 19.76; C117 5.91 2.42 19.80; C118 5.34 3.38 20.64; C119 4.36 2.94 21.59; C120 4.01 1.56 21.67; H121 5.00 -2.68 21.59; H122 6.20 -1.52 21.03; H123 5.37 -1.24 22.56; H124 3.20 -0.97 21.30; H125 4.04 -1.23 19.78; H126 5.87 0.37 19.06; H127 6.60 2.75 19.03; H128 5.68 4.41 20.63; H129 3.91 3.65 22.27; H130 3.26 1.25 22.38", "the surface after the step": "Hf55 5.08 4.08 15.78; O72 4.47 2.75 17.12; Hf74 4.90 0.98 16.33; Hf84 2.11 6.78 15.51; Mo94 2.64 -2.19 17.57; C95 -0.82 -3.21 19.05; C96 0.30 -4.24 19.03; C97 1.69 -3.66 18.97; C98 2.08 -2.50 19.69; C99 3.42 -2.00 19.66; C100 4.41 -2.62 18.87; C101 4.06 -3.81 18.17; C102 2.72 -4.32 18.24; H103 -0.82 -2.62 19.98; H104 -0.72 -2.51 18.22; H105 -1.79 -3.69 18.98; H106 0.17 -4.89 18.16; H107 0.22 -4.88 19.91; H108 1.32 -1.91 20.18; H109 3.63 -1.04 20.12; H110 5.41 -2.22 18.80; H111 4.81 -4.30 17.56; H112 2.49 -5.28 17.77"}, "notes_on_the_results": {"doubts": ["Its saddle is DFT's version of a proposed path's top, and wasn't joined to the reactants and the product, so a higher one may lie on the way."]}}], "rates": {"about": "Rates are by transition-state theory, from each named method's energies on r²SCAN+rVV10's structures, with a value for each temperature. The spread is the range of the methods' logarithms. rev-vdW-DF2 and optB88-vdW are close kin, so their agreement shows little. Gases are ideal, with their translation, rigid rotation, symmetry number and spin. Calculated vibrations are r²SCAN+rVV10's harmonic ones, of the whole molecule and of the surface's light atoms that it engages. A small imaginary one counts as real, and any under 50 cm⁻¹ is raised to that. Every site is taken to cover 0.2 nm², to match the calculated one, to ignore its neighbours and to trap each molecule that strikes it while it's empty. Desorption follows from that by detailed balance. “At once” marks a constant over kT/h, about 10¹³ s⁻¹, where this theory fails and no spread is given. A reaction's rate is how fast an unreacted site is converted for good, if that were its only reaction. A product can fall back until its by-product leaves, or until a further step uses it up, which is assumed to take a second. Only the time that a site spends unreacted is counted, so a rate can exceed that step's. The rate includes the wait for a molecule, so it can't exceed the collisions, and methods that all reach that limit may still differ on the barrier. Tunnelling, other conformers and a weakly bound molecule's free gliding are left out, so the spread isn't the whole error. These are single steps on an ideal face, and not rates of growth.", "celsius": [150, 250, 350, 450], "gas_pressure_Pa": 10, "log10_collisions_with_a_site_per_second": [4.2, 4.1, 4.1, 4.0], "the_whole_molecule": {"vibrations": "calculated", "entropy_of_adsorption_J_per_mol_K_at_250_C_and_1_bar": -209, "desorption": {"log10_prefactor_per_second_at_250_C": 18.8, "arrhenius_activation_energy_eV_at_250_C": {"r²SCAN+rVV10": 1.5, "rev-vdW-DF2": 1.18, "optB88-vdW": 1.51, "HSE06-D3(BJ)": 1.77, "ωB97M-V": 1.61}, "log10_rate_constant_per_second": {"r²SCAN+rVV10": [0.9, 4.4, 6.7, 8.3], "rev-vdW-DF2": [4.7, 7.4, 9.3, 10.5], "optB88-vdW": [0.8, 4.3, 6.6, 8.2], "HSE06-D3(BJ)": [-2.3, 1.7, 4.5, 6.4], "ωB97M-V": [-0.4, 3.3, 5.8, 7.6], "spread": [7.0, 5.7, 4.8, 4.1]}}, "log10_share_of_sites_taken_if_it_did_not_react": {"r²SCAN+rVV10": [0.0, -0.4, -2.6, -4.3], "rev-vdW-DF2": [-0.7, -3.3, -5.2, -6.5], "optB88-vdW": [0.0, -0.4, -2.5, -4.2], "HSE06-D3(BJ)": [0.0, 0.0, -0.5, -2.4], "ωB97M-V": [0.0, -0.1, -1.7, -3.5], "spread": [0.7, 3.3, 4.7, 4.1]}}, "reactions": [{"equation": "Mo(PhEt)₂ → Mo(PhEt)* + PhEt", "vibrations": "calculated", "over_its_transition_state_from_the_bound_molecule": {"log10_prefactor_per_second_at_250_C": 12.6, "arrhenius_activation_energy_eV_at_250_C": {"r²SCAN+rVV10": 1.72, "rev-vdW-DF2": 1.66, "optB88-vdW": 1.67, "HSE06-D3(BJ)": 1.95, "ωB97M-V": 1.99}, "log10_rate_constant_per_second": {"r²SCAN+rVV10": [-7.8, -3.9, -1.3, 0.6], "rev-vdW-DF2": [-7.2, -3.4, -0.8, 1.0], "optB88-vdW": [-7.3, -3.5, -0.9, 0.9], "HSE06-D3(BJ)": [-10.6, -6.2, -3.2, -1.0], "ωB97M-V": [-11.0, -6.5, -3.4, -1.2], "spread": [3.8, 3.1, 2.6, 2.2]}}, "log10_chance_that_a_colliding_molecule_reacts_before_it_leaves": {"r²SCAN+rVV10": [-8.8, -8.3, -8.0, -7.7], "rev-vdW-DF2": [-11.9, -10.9, -10.1, -9.5], "optB88-vdW": [-8.1, -7.8, -7.5, -7.3], "HSE06-D3(BJ)": [-8.3, -7.9, -7.7, -7.4], "ωB97M-V": [-10.7, -9.8, -9.2, -8.8], "spread": [3.8, 3.1, 2.6, 2.2]}, "log10_rate_per_site_per_second": {"r²SCAN+rVV10": [-7.8, -4.4, -3.9, -3.6], "rev-vdW-DF2": [-7.9, -6.7, -6.0, -5.5], "optB88-vdW": [-7.3, -3.9, -3.4, -3.2], "HSE06-D3(BJ)": [-10.6, -6.2, -3.7, -3.4], "ωB97M-V": [-11.0, -6.6, -5.2, -4.7], "spread": [3.7, 2.8, 2.6, 2.3]}}]}, "notes_on_the_results": {"doubts": ["The bound molecule comes within 2.5 Å of its periodic image, so its energy includes that contact."]}, "run_times": ["placing of the adsorbate's starts, by geometry alone: 10 s on 4 vCPUs (Intel Xeon).", "relaxations with a learned potential, and not DFT, 2 runs (130 atoms): 2 to 50 s each on one shared H100.", "anneals by molecular dynamics, and relaxations with a learned potential, and not DFT, 2 runs (112 to 130 atoms): 32 to 50 s each on one shared H100.", "search for poses with the learned potential PET-MAD-S 1.6.0 and D3 (130 atoms): 1,585 s on 16 vCPUs (AMD EPYC).", "r²SCAN+rVV10 relaxation, with the learned potential PET-MAD choosing the steps, 11 runs (93 to 130 atoms): 52 to 582 s each on 16 vCPUs (AMD EPYC, Intel Xeon).", "r²SCAN+rVV10 single point, with a search for lower electronic states, 7 runs (93 to 130 atoms): 126 to 726 s each on 16 vCPUs (AMD EPYC, Intel Xeon).", "r²SCAN+rVV10 relaxation of a molecule in the DFT code, with the learned potential PET-MAD choosing the steps, 2 runs (37 atoms): 103 to 442 s each on 16 vCPUs (AMD EPYC).", "r²SCAN+rVV10 single point of a molecule in the DFT code, with a search for lower electronic states (37 atoms): 60 s on 16 vCPUs (AMD EPYC).", "search for the step's paths with the learned potential PET-MAD and D3(BJ) (130 atoms): 7,778 s on 16 vCPUs (AMD EPYC).", "first guesses at the step's saddles with the learned potential PET-MAD and D3(BJ) (130 atoms): 711 s on 16 vCPUs (AMD EPYC).", "searches for saddles and their ends with a learned potential, and not DFT, 3 runs (130 atoms): 19 to 754 s each on one shared H100.", "turning groups about their bonds, with no energies: 4 s on 4 vCPUs (AMD EPYC).", "checks of the proposed structures with the learned potential PET-MAD and D3(BJ) (130 atoms): 888 s on 8 vCPUs (AMD EPYC).", "r²SCAN+rVV10 search for saddles and their ends in the DFT code, with the learned potential PET-MAD choosing the steps (130 atoms): 7,651 s on 32 vCPUs (AMD EPYC).", "search for the lowest product with the learned potential PET-MAD and D3(BJ) (130 atoms): 389 s on 16 vCPUs (Intel Xeon).", "r²SCAN+rVV10 relaxation of a molecule in the DFT code, with the learned potential PET-MAD choosing the steps (18 atoms): 106 s on 8 vCPUs (Intel Xeon).", "r²SCAN+rVV10 single point of a molecule in the DFT code, with a search for lower electronic states (18 atoms): 208 s on 8 vCPUs (Intel Xeon).", "r²SCAN+rVV10 search near a path's top in the DFT code, with the learned potential PET-MAD choosing the steps, 2 runs (130 atoms): 512 to 587 s each on 16 vCPUs (AMD EPYC, Intel Xeon).", "rev-vdW-DF2 single point, with a search for lower electronic states, 4 runs (93 to 130 atoms): 64 to 407 s each on 16 vCPUs (AMD EPYC, Intel Xeon).", "optB88-vdW single point, with a search for lower electronic states, 4 runs (93 to 130 atoms): 50 to 484 s each on 16 vCPUs (AMD EPYC, Intel Xeon).", "HSE06-D3(BJ) single point, with a search for lower electronic states, 4 runs (93 to 130 atoms): 479 to 5,511 s each on 16 vCPUs (AMD EPYC, Intel Xeon).", "ωB97M-V single point, with a search for lower electronic states, 4 runs (93 to 130 atoms): 3,082 to 10,705 s each on 16 vCPUs (Intel Xeon).", "rev-vdW-DF2 single point of a molecule in the DFT code, with a search for lower electronic states (37 atoms): 53 s on 16 vCPUs (AMD EPYC).", "optB88-vdW single point of a molecule in the DFT code, with a search for lower electronic states (37 atoms): 33 s on 16 vCPUs (AMD EPYC).", "HSE06-D3(BJ) single point of a molecule in the DFT code, with a search for lower electronic states (37 atoms): 13 s on one H200.", "ωB97M-V single point of a molecule in the DFT code, with a search for lower electronic states (37 atoms): 24 s on one H200.", "rev-vdW-DF2 single point of a molecule in the DFT code, with a search for lower electronic states (18 atoms): 101 s on 8 vCPUs (Intel Xeon).", "optB88-vdW single point of a molecule in the DFT code, with a search for lower electronic states (18 atoms): 24 s on 8 vCPUs (AMD EPYC).", "HSE06-D3(BJ) single point of a molecule in the DFT code, with a search for lower electronic states (18 atoms): 124 s on 8 vCPUs (Intel Xeon).", "ωB97M-V single point of a molecule in the DFT code, with a search for lower electronic states (18 atoms): 78 s on 8 vCPUs (AMD EPYC).", "r²SCAN+rVV10 force constants by finite differences in the DFT code, 11 runs (37 to 130 atoms): 186 to 3,998 s each on 16 vCPUs (AMD EPYC, Intel Xeon).", "r²SCAN+rVV10 force constants by finite differences in the DFT code (18 atoms): 1,530 s on 8 vCPUs (Intel Xeon)."]}